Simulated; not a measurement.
{"formula": "Tl3I2Cl", "space_group": "C2/c", "property": "refractive index and optical absorption", "method": {"name": "r²SCAN+rVV10 by independent particles, moved to HSE06's gap, without excitons, local fields, phonons or spin–orbit coupling", "program": "dft", "known_error": "In our tests on 54 crystals with direct gaps over 1.2 eV, it missed the refractive index measured below the gap by 3% on average, while Abbe numbers were about a quarter too high, and absorption near the edge was often only half the measured."}, "notes": ["If p, d or f levels of Tl and I form a band edge, spin–orbit coupling mixes them, which can brighten a weak or forbidden transition, though not one that parity forbids.", "The onsets share the error of HSE06's gap. In our tests on ten halides of Tl or Pb, HSE06 without spin–orbit coupling missed the measured gap by 0.3 eV on average, either way.", "In our tests on five halides of Tl or Pb, HSE06's gap with the coupling was 0.4 to 1.0 eV narrower than the measured one.", "Coordinates of k are in the reciprocal axes of the conventional cell.", "The remaining notes are on the crystal's structure and ground state.", "Without spin–orbit coupling, the gap in r²SCAN+rVV10 of a halide of Tl or Pb is typically about 10% too narrow.", "With spin–orbit coupling a gap in r²SCAN+rVV10 is usually too narrow, so it needn't be nearer the real one than the gap without."], "caution": "Some of these results are doubtful; see the notes after them.", "structure": {"cell": {"a": 14.829, "b": 6.805, "c": 9.627, "beta": 108.85}, "sites": [["Tl", "4e", 0, -0.0233, 0.25], ["Tl", "8f", 0.1441, 0.495, 0.5725], ["I", "8f", 0.1779, 0.0058, 0.0887], ["Cl", "4e", 0, 0.4269, 0.25]], "relaxed_in": "r²SCAN+rVV10", "starting_structure": "a calculated one from the Alexandria database"}, "values": {"refractive_index_at_long_wavelengths": 2.32, "electronic_permittivity": 5.39, "refractive_index_at_589_nm": 2.49, "refractive_index_at_589_nm_by_polarisation": {"along b": 2.48, "along c": 2.49, "perpendicular to the bc plane": 2.5}, "birefringence_at_long_wavelengths": 0.011, "birefringence_at_589_nm": 0.017, "abbe_number": null, "onset_of_direct_absorption_at_1_per_μm_eV": 2.78, "onset_above_band_gap_eV": 0.08, "onset_of_direct_absorption_at_10_per_μm_eV": 3.44, "direct_absorption_at_589_nm_per_μm": 0, "efficiency_of_an_ideal_solar_cell_0.5_μm_thick_by_direct_absorption_percent": 7.1}, "ground_state": {"method": "r²SCAN+rVV10", "program": "dft", "energy_above_hull_meV_per_atom": 40, "magnetic_order": "none"}, "notes_on_the_results": {"notes": ["Every transition is moved up by 0.37 eV, which makes the least direct gap 2.71 eV, as in HSE06. That is also its band gap.", "The transition across r²SCAN+rVV10's least direct gap, at the zone-boundary point k = (0.5, 0.5, 0), is weak: its Kane energy 2|p|²/m is 0.86 eV, as a mean over polarisations. That is summed over the 2 transitions within about 0.03 eV of the lowest. The first transition at that point whose mean Kane energy is 1 eV or more lies 0.06 eV higher.", "The polarisations' onsets lie close together: their spread, from where one reaches 1 per μm to where all do, is 0.04 eV.", "Up to 10 eV, the mean ε₂, smoothed by 0.1 eV, has peaks of 12 at 5.1 eV and 3.7 at 8.7 eV.", "The mean index rises by 0.1616 from 656 to 486 nm, for an Abbe number of 9.2, which doesn't count, since the crystal absorbs at or near those wavelengths.", "Sunlight (AM1.5G) offers 3.9 mA/cm² above the band gap of 2.71 eV, of which a film 500 nm thick on a mirror, with no reflection at its front, absorbs 3.2. With only the radiative loss of a perfect absorber with that gap, a film's efficiency would be 7.1%.", "Spin–orbit coupling, which is left out, narrows the least direct gap by 0.31 eV, and may move the onsets by as much. A solar cell's efficiency could be far from this one."]}, "run_times": {"this_property": ["HSE06 single point with band energies (12 atoms, 30 k-points, bands at 3 k-points): 32 s on 32 vCPUs (Intel Xeon).", "r²SCAN+rVV10 single point with independent-particle optics (12 atoms, 36 k-points, 158 bands, k·p interpolation between the k-points): 2.3 min on 4 vCPUs (Intel Xeon).", "r²SCAN+rVV10 single point with independent-particle optics (12 atoms, 36 k-points, 1 k-point for the optics, 26 empty bands): 64 s on 4 vCPUs (Intel Xeon).", "Together these used 31 vCPU-minutes."]}}